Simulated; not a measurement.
{"formula": "AgTiF5", "space_group": "Immm", "property": "band gap", "method": {"name": "HSE06, without phonons or spin–orbit coupling, but for the values that name the coupling", "program": "dft", "known_error": "In our tests on nine compounds of Cu with an early transition metal, HSE06 was usually too wide, by 0.3 eV on average, and in two such oxides of Ag it was within 0.25."}, "notes": ["Coordinates of k are in the reciprocal axes of the conventional cell."], "values": {"band_gap_eV": 3.37, "gap_type": "indirect", "valence_top_at": "zone-boundary point k = (0.5, 0, 0.5)", "conduction_bottom_at": "zone-boundary point k = (0, 0.5, 0.5)", "least_direct_gap_eV": 3.45, "least_direct_gap_at": "zone-boundary point k = (0, 0.5, 0.5)", "band_gap_with_spin_orbit_eV": 3.31}, "structure": {"cell": {"a": 3.897, "b": 6.775, "c": 8.36}, "sites": [["Ag", "2a", 0, 0, 0], ["Ti", "2c", 0.5, 0.5, 0], ["F", "2d", 0.5, 0, 0.5], ["F", "4h", 0, 0.274, 0.5], ["F", "4i", 0, 0, 0.281]], "relaxed_in": "r²SCAN", "starting_structure": "a calculated one from the Alexandria database"}, "ground_state": {"method": "r²SCAN", "program": "dft", "energy_above_hull_meV_per_atom": 5, "band_gap_eV": 1.87, "magnetic_order": "none"}, "notes_on_the_results": {"notes": ["The gap with spin–orbit coupling is HSE06's, less the 0.06 eV that the coupling takes from the gap in r²SCAN on this structure."]}, "run_times": {"this_property": ["HSE06 single point with band energies (7 atoms, 108 k-points, bands at 4 k-points): 11 s on 16 vCPUs (AMD EPYC).", "r²SCAN+SOC single point with band energies (7 atoms, 96 k-points, with a search for the band edges over many further k-points): 6 s on 16 vCPUs (AMD EPYC).", "Together these used 4.5 vCPU-minutes.", "Of these, the runs added for a study of the band edges with spin–orbit coupling (methods run: r²SCAN+SOC) used 96 vCPU-seconds.", "A calculation may also rest on runs that weren't added for it."]}}